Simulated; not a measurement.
{"formula": "SrCrNiAs2", "space_group": "I-4m2", "property": "magnetocrystalline anisotropy and orbital moments", "method": {"name": "r²SCAN with spin–orbit coupling, in the projected form, by second variation, summed by tetrahedra", "program": "dft", "known_error": "On 20 ferromagnetic metals in our tests, given their measured structures and orders, it had the measured easy direction for 16 and the anisotropy constant within a factor of two for 10, but another order can reverse its sign. r²SCAN has no unique form for spins that can tilt. On 60 random magnets with small cells, in the DFT code but with smearing, older PAW data and coarser k-meshes, the spin–orbit part in its multicollinear form, which we trust less, differed from the projected form's by a median of 21%, and had the other sign for 6. In the projected form, second variation came within 10% of self-consistent runs for 56 of the 58 of those that had both."}, "notes": ["In the calculated order, spins are opposed in all of the Cr–Ni pairs at 2.79 Å and in none of the Cr–Cr pairs at 3.94 Å. The real crystal's pattern can be another.", "The anisotropy field is 2K/M, the magnetic hardness is √(K/μ₀M²), and the bound on the energy product is for a coercivity as large as that field.", "The anisotropy is for 0 K, and includes the dipolar energy. We haven't tested the orbital moments against measurements.", "The remaining notes are on the crystal's structure and ground state.", "r²SCAN can give a metal moments that are too large, or that the real one lacks, and can choose the wrong order."], "structure": {"cell": {"a": 3.943, "c": 12.622}, "sites": [["Sr", "2a", 0, 0, 0], ["Cr", "2c", 0, 0.5, 0.25], ["Ni", "2d", 0, 0.5, 0.75], ["As", "4e", 0, 0, 0.3609]], "relaxed_in": "r²SCAN", "starting_structure": "a calculated one from the Alexandria database"}, "values": {"anisotropy_constant_MJ_per_m3": 0.27, "anisotropy_energy_meV_per_magnetic_atom": 0.084, "easy_axis": "c", "direction_is_clear_of_the_k_point_error": true, "anisotropy_field_T": 2.9, "magnetic_hardness_parameter": 2.46, "bound_on_the_energy_product_kJ_per_m3": 11, "spin_magnetisation_T": 0.24, "orbital_moments_μB": {"spins along c": {"Cr": -0.008, "Ni": 0.06, "As": 0.003}, "spins along a": {"Cr": 0.0, "Ni": 0.042, "As": 0.005}}}, "ground_state": {"method": "r²SCAN", "program": "dft", "energy_above_hull_meV_per_atom": 0, "magnetic_order": "ferrimagnetic"}, "notes_on_the_results": {"notes": ["Spin–orbit coupling is added to the collinear state by second variation. In r²SCAN the spin moments within atomic spheres are Cr 2.70, Ni −0.66, As −0.15 μB. The magnetic atoms are taken to be those of Cr and Ni.", "The easy axis is c. Spins at right angles to it, along a, cost 0.084 meV per magnetic atom more, so K = 0.273 MJ/m³, to within about 0.002 from the k-points and how they are summed.", "In meV per magnetic atom, the energy along a less that along c is made of +0.083 from spin–orbit coupling in second variation with smearing, −0.001 from removing the smearing and +0.002 from the dipolar fields between the atoms (without a sample's shape). Half the change in each element's spin–orbit energy is Sr +0.011, Cr +0.114, Ni −0.032, As −0.011. That splits what two elements cause together equally between them, and would add up to the first part if second order were exact.", "Orbital moments are means over a site's atoms, projected on orthogonalised (Löwdin) atomic orbitals, in second variation, and positive where parallel to the atom's spin.", "The dipolar part is summed over the spin density of the run without spin–orbit coupling. It leaves out each atom's field on itself, taking an atom to be all the points that lie nearest to it. With touching spheres as the atoms, it would be +0.003 meV per magnetic atom, in place of +0.002.", "In its projected form, r²SCAN sees the spin density only along the direction that is being tested, so a tilt of the spins away from that direction has no exchange field.", "The finest k-mesh has 4,096 points. The directions' energies are summed on it by tetrahedra, which have no smearing but converge more slowly with the k-mesh. The density, the spin and orbital moments and the elements' shares have a Gaussian smearing of 0.1 eV. The PAW data and the cutoff, of 528 eV, are the defaults of the DFT code."]}, "run_times": {"this_property": ["r²SCAN single point (5 atoms, 512 k-points, spin-polarised): 42 s on 4 vCPUs (Intel Xeon).", "NumPy and SciPy, dipolar sum over the spin density: 5 s on 4 vCPUs (Intel Xeon).", "r²SCAN single point with force-theorem magnetic anisotropy, continued from the converged state, 2 runs (5 atoms, 512 k-points, spin-polarised): 94 s and 5.1 min (4,096-point k-mesh for the non-self-consistent bands) on 4 vCPUs (Intel Xeon).", "Together these used 30 vCPU-minutes."]}}